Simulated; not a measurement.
{"formula": "Sr3Ag2Al4", "space_group": "C2/m", "property": "orbital make-up of the electronic states", "method": {"name": "r²SCAN, with Löwdin's projections of the states", "program": "our DFT code", "known_error": "In our tests on 61 crystals, our DFT code and VASP agreed within 0.05 eV on a centre and 1 point on a share nine times in ten, but another choice of orbitals often changes a share by 10 to 60% of itself, and typically moves a centre by 0.1 eV, or by 0.3 for an early metal's d and 0.7 for a metal's p."}, "notes": ["Our DFT code projects the states on free atoms' orbitals, made orthogonal by Löwdin's method, and our own script averages over energy, so counts and shares are approximate.", "A shell's centre is the mean energy of the middle 80% of its filled states, over all its element's atoms, and its marks are the means around their 10% and 90% points. Its count includes its share of the bonds, so a formally empty shell has one too.", "Energies are from the Fermi level, and states are counted down to −12 eV, or −17 for Al 3p. A shell may have gaps between its marks, so its centre is a mean and needn't be a level. Weight in a distant band can pull a mark far out, and the centre too.", "Densities of states are of both spins, and are converged to about 5%, except beside narrow peaks and in dips. Those at the Fermi level are averaged over about 0.1 eV, so beside a steep edge they take in its tail.", "The rest of the states lies in shells that aren't named, such as most elements' outer s, or in no orbital, as between the atoms. Most metals' empty p shells aren't projected on, so their neighbours' counts and shares take in part of that weight.", "The empty d shell of Sr is projected on for the shares, and not for the counts.", "The d shell of Sr is wide enough to take in part of the neighbours' states, so its weight at the Fermi level can be too high."], "structure": {"cell": {"a": 11.833, "b": 4.399, "c": 9.96, "beta": 110.79}, "sites": [["Sr", "2a", 0, 0, 0], ["Sr", "4i", 0.4033, 0, 0.3071], ["Ag", "4i", 0.3204, 0, 0.7082], ["Al", "4i", 0.1658, 0, 0.438], ["Al", "4i", 0.271, 0, 0.9442]], "relaxed_in": "r²SCAN", "starting_structure": "a calculated one from the Alexandria database"}, "values": {"filled_shells": {"Ag 4d": {"electrons_per_atom": 9.8, "centre_eV": -5.34, "lower_mark_eV": -5.9, "upper_mark_eV": -4.7}, "Al 3p": {"electrons_per_atom": 2.7, "centre_eV": -1.89, "lower_mark_eV": -5.3, "upper_mark_eV": -0.3}}, "states_at_the_fermi_level_per_eV_per_atom": 0.5, "mean_states_per_eV_per_atom_in_ranges_from_the_fermi_level": {"−1.5 to 0 eV": 0.56, "−0.3 to 0 eV": 0.58, "0 to 0.3 eV": 0.49, "0 to 1.5 eV": 0.49}, "shares_at_the_fermi_level_percent": {"Al 3p": 55, "Sr 4d": 30, "Ag 4d": 3, "the rest": 12}, "states_at_the_fermi_level_per_eV_per_atom_of_its_element": {"Sr 4d": 0.45, "Ag 4d": 0.076, "Al 3p": 0.62}}, "ground_state": {"method": "r²SCAN", "program": "our DFT code", "energy_above_hull_meV_per_atom": 52, "magnetic_order": "none"}, "notes_on_the_results": {"notes": ["Within 1.5 eV of the Fermi level the density of states, per eV and atom and averaged over about 0.1 eV, is highest (0.71) at −0.65 eV. Within 1.5 eV of the Fermi level it is lowest (0.37) at +0.50 eV."]}, "run_times": {"this_property": ["Our DFT code, r²SCAN single point with density of states, 2 runs (9 atoms, 9×9×9 k-mesh, 17×17×17 k-mesh for the density of states): 83 to 87 s each on 16 vCPUs (AMD EPYC).", "Of these, the runs added for the analysis of the shells (methods run: r²SCAN) used 23 vCPU-minutes.", "Of these, the runs added for the analysis of the Fermi level (methods run: r²SCAN) used 22 vCPU-minutes.", "A calculation may also rest on runs that weren't added for it."]}}